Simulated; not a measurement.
{"formula": "NaTl2PaSe4", "space_group": "P2/m", "property": "effective masses", "method": {"name": "r²SCAN+rVV10 without spin–orbit coupling or phonons, as the bare bands' conductivity masses, averaged over each edge's carriers at 300 K", "program": "The DFT code and BoltzTraP2 26.3.1"}, "notes": ["A carrier's mass is the harmonic mean over directions.", "The distance to the next band is the least at one k-point, among the states within 0.1 eV of the edge.", "In reality an actinide's 5f bands are much changed by spin–orbit coupling and by correlation, which are left out, so the figures for any edge that is made of them are only a rough guide.", "Coordinates of k are in the reciprocal axes of the conventional cell.", "The remaining notes are on the crystal's structure and ground state.", "Few compounds of Pa have been made, so a missing competing phase is likelier than usual.", "Without spin–orbit coupling, a narrow gap in r²SCAN+rVV10 of a compound of Sb, Te, Hg or Tl can be too wide as well as too narrow.", "With spin–orbit coupling a gap in r²SCAN+rVV10 is usually too narrow, so it needn't be nearer the real one than the gap without."], "caution": "Some of these results are doubtful; see the notes after them.", "structure": {"cell": {"a": 7.142, "b": 4.233, "c": 7.959, "beta": 107.1}, "sites": [["Na", "1a", 0, 0, 0], ["Tl", "1f", 0, 0.5, 0.5], ["Tl", "1g", 0.5, 0, 0.5], ["Pa", "1e", 0.5, 0.5, 0], ["Se", "2m", 0.2798, 0, 0.7954], ["Se", "2n", 0.2644, 0.5, 0.2086]], "relaxed_in": "r²SCAN+rVV10", "starting_structure": "a calculated one from the Alexandria database"}, "values": {"electron_mass_mₑ": 4.3, "electron_masses_by_direction_mₑ": {"at 2° from [101]": 2.4, "along b": 4.4, "at 9° from [10−1]": 20}, "electron_density_of_states_mass_mₑ": 5.8, "effective_density_of_conduction_states_at_300_K_per_cm3": 3.5e+20, "conduction_bottom_at": "zone-boundary point k = (0.5, 0.5, −0.5)", "distance_to_the_next_conduction_band_eV": 0.07, "hole_mass_mₑ": 0.73, "hole_masses_by_direction_mₑ": {"at 2° from the normal to the ab plane": 0.35, "along b": 1.3, "at 2° from a": 2.3}, "hole_density_of_states_mass_mₑ": 0.96, "effective_density_of_valence_states_at_300_K_per_cm3": 2.3e+19, "valence_top_at": "zone-boundary point k = (0, 0, 0.5)", "distance_to_the_next_valence_band_eV": 0.66}, "ground_state": {"method": "r²SCAN+rVV10", "program": "dft", "energy_above_hull_meV_per_atom": 0, "magnetic_order": "none"}, "notes_on_the_results": {"notes": ["HSE06 puts the conduction bottom near k = (0.5, 0.33, −0.5), so the electrons' masses may differ from these."], "on_the_method": {"known_error": "We have no test on bands as narrow as its electrons', whose masses depend strongly on the functional, and whose real carriers often hop as small polarons."}}, "run_times": {"this_property": ["r²SCAN+rVV10 single point with band energies, 5 runs (8 atoms, 100 k-points): from 7 s (bands at 261 k-points) to 11 s (bands at 320 k-points) on 16 vCPUs, summing to 47 s.", "r²SCAN+rVV10 single point with band energies (8 atoms, 100 k-points, bands at 1 k-point): 22 s on 4 vCPUs (Intel Xeon).", "BoltzTraP2, band interpolation and Boltzmann transport (8 atoms, 5 bands, 580 irreducible k-points): 6 s on 4 vCPUs (AMD EPYC).", "Together these used 14 vCPU-minutes."]}}